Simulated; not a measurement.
{"title": "SiCl₂(g) → SiCl₂*, at an atom of a step's edge and the lower terrace's nearest (bare C and bare Si) on otherwise H-covered 4H-SiC(0001) with bilayer steps", "sort": "addition to dangling bonds", "process": "epitaxy on 4H-SiC from the vapour, or its doping, pretreatment or contamination", "equation": "SiCl₂(g) → SiCl₂*", "surface": "H-covered 4H-SiC(0001) with bilayer steps: the face that ends in Si, with a strip of the top bilayer, four zigzag chains wide, that runs along ⟨11-20⟩ and repeats every eight. The slab is two atomic layers thinner between the strips. The site is at the edge that ends in atoms with one dangling bond each. At the other edge, a top atom of Si is bonded to the lower terrace, and one of C bears two H. The terraces are far narrower than an off-axis wafer's, and only one of the polytype's two sorts of bilayer is on top. Each dangling bond bears H, except at the reacting site. The site is an atom of a step's edge and the lower terrace's nearest (C and Si), which are bare. What it costs to uncover a site isn't counted. In the equation, * marks a group on the surface.", "molecules": ["dichlorosilylene"], "series": [{"series": "addition to dangling bonds, as the reaction changes (crystal: 4H-SiC; face: (0001) with bilayer steps; cover of the other sites: H; at an atom of a step's edge and the lower terrace's nearest (bare C and bare Si))", "what_changes": "the reaction", "here": "SiCl₂(g) → SiCl₂*"}, {"series": "addition to dangling bonds, as the site changes (reaction: SiCl₂(g) → SiCl₂*; crystal: 4H-SiC; face: (0001) with bilayer steps; cover of the other sites: H)", "what_changes": "the site", "here": "at an atom of a step's edge and the lower terrace's nearest (bare C and bare Si)"}, {"series": "addition to dangling bonds, as the face changes (reaction: SiCl₂(g) → SiCl₂*; crystal: 4H-SiC; cover of the other sites: H; site: an atom of a step's edge and the lower terrace's nearest)", "what_changes": "the face", "here": "(0001) with bilayer steps, at an atom of a step's edge and the lower terrace's nearest (bare C and bare Si)"}], "method": {"slab": "The slab has 6 atomic layers, and was built at the bulk's r²SCAN+rVV10 lattice constants. Its lowest two layers are held, as is the underside's ending of H. The top's reconstruction and cover were chosen, and weren't tested against others. For this record DFT relaxed all but the 96 held atoms of the slab's 222 (Si₈₀C₈₀H₆₂), in a periodic cell of 12.30 by 21.30 Å at 90° (2.62 nm²) that is 22.5 Å high.", "dft": "Plane-wave PAW DFT in our DFT code, with a cutoff of 510 eV (around which the plane waves fade out), the single k-point (0.25, 0.25), Gaussian smearing of 0.02 eV and a dipole correction. Each gas is one molecule in a box, at the same cutoff. Structures were converged on r²SCAN+rVV10's own forces, to 0.03 eV/Å unless a doubt says otherwise, by our optimiser, in which a learned potential only chooses the next point. Each energy is then a single point with a search for lower electronic states, magnetic ones included. The values in HSE06-D3(BJ), rev-vdW-DF2 and RPBE are such single points on r²SCAN+rVV10's structures, and not those methods' own minima or saddles. RPBE has no dispersion term, so can put a state that dispersion binds, as it does a large adsorbed molecule, far too high. The values on a finer k-mesh are single points on the same structures. VASP 6.6.1 repeated r²SCAN+rVV10's single points, with its own PAW datasets and a cutoff of 600 eV.", "search": "Paths were searched with the potential PET-MAD (PET-MAD-S 1.6, learned from r²SCAN without spin), with D3(BJ) added. From 1 choice of reacting atoms it relaxed 95 poses with the bonds half made, tried to climb from 2 of them to saddles, and drove the bonds from 10 other starts, and found 11 paths, repeats included. DFT puts this surface lowest with opposed spins on its two bare atoms, but the potential knows no spin and searched on the closed shell's structure, so a radical's route could have been missed. One of the lowest paths was then tried in DFT. A lower path, or another reaction altogether, may exist. Any barrier between the gas and the path's start wasn't searched for in DFT.", "zero_point_terms": "They are harmonic, from the vibrations of 13 atoms at and around the reacting bonds, with all the others held. Each is for r²SCAN+rVV10's own states, and needn't suit a method whose value is between others."}, "known_errors": ["This sort of step missed our check against measurements. Against the measured activation energy of acetylene's sticking on Si(001), with zero-point terms added and the lowest of our mechanisms, r²SCAN+rVV10 was 0.50 eV too low (311% of its size). On the same structures the error was 0.48 eV (302%) in HSE06-D3(BJ), 0.41 eV (255%) in rev-vdW-DF2, 0.01 eV (6%) in RPBE. An apparent activation energy of sticking is only a rough measure of the saddle's energy from the gas.", "In 94 random steps of this kind, a second search with two to four times the tries found a path more than 0.1 eV lower, or one with no barrier, in 6, where barriers averaged 1.0 eV. Six slower ones hadn't ended, and neither search can find a mechanism that wasn't among its routes.", "On our structures, mostly of non-metals, VASP's single points repeated 133 of r²SCAN+rVV10's barriers to 0.008 eV on average (1% of their mean size), and 159 reaction energies to 0.012 eV (1%). A finer k-mesh moved such values by under 0.01 eV on average (under 1%), and by 0.17 eV at most.", "Energies are electronic ones, extrapolated to no smearing, with no zero-point, thermal or entropy terms and no spin–orbit coupling. They hold for this slab and coverage, and the slab's size wasn't varied for this case."], "reacting_bonds": {"site_and_mechanism": "the Si atom bridges the two sites", "bonds_to_form": ["Si223–C30", "Si223–Si50"]}, "outcome": "No barrier was found along this path. DFT followed it downhill to the reacted state. It starts 0.25 eV below the reactants apart, with the gas's nearest atom 3.3 Å from one of the surface's.", "values": [{"quantity": "barrier from the path's start to its end", "definition": "No saddle was found, in r²SCAN+rVV10. The other methods didn't test that.", "eV": {"r²SCAN+rVV10": 0.0}}, {"quantity": "reaction energy", "definition": "The energy of the path's end less that of the reactants apart. It's negative where the step releases energy. The product is the minimum in which this path ends, and may not be the lowest.", "eV": {"r²SCAN+rVV10": -3.94, "HSE06-D3(BJ)": -4.4, "rev-vdW-DF2": -3.77, "RPBE": -2.81, "r²SCAN+rVV10 on a finer k-mesh": -3.94, "r²SCAN+rVV10 in VASP": -3.95}, "agreement": "The slab's 3 methods with dispersion agree on the sign, and span 0.63 eV, or 16% of r²SCAN+rVV10's value. RPBE, without dispersion, has the same sign as r²SCAN+rVV10.", "zero_point_term_to_add_eV": {"r²SCAN+rVV10": 0.08}}], "states": {"about": "All of these are r²SCAN+rVV10's, unless a key names another method. An atom's number is its place in the cell, and a bonded neighbour is any atom within about 1.3 times the sum of the covalent radii, which at a saddle can be a mere contact. Energies count from the surface before the step, with any arriving gas far away. Stiff vibrations are the harmonic ones above 1300 cm⁻¹, of the atoms around the reacting bonds alone. Bader's charges are left out where their basins were doubtful, and on a slab with covalent bonds between like atoms, where their signs can mislead. Löwdin's are on another scale, and are too positive by the electrons that their orbitals miss, as their mean shows. Atoms' moments are Hirshfeld's. A slab's gap and edges are those of the whole thin slab at its k-points, surface states and underside included, so they aren't the material's own. Those points omit Γ, so they can overstate even the slab's gap, and serve only to compare states. Where a molecule has no bound empty level, its LUMO is a state of its box. The dipole is the whole cell's, and is positive where its positive end is on top.", "in_order": [{"state": "the surface before the step", "is": "a minimum", "stiff_vibrations_per_cm": [2176, 2184], "bonded_neighbours_Å": {"C30": "Si46 1.84, Si14 1.84, Si15 1.85", "Si50": "C82 1.88, C86 1.88, C85 1.88"}, "loewdin_charges_e": {"C30": -0.8, "Si50": 0.83, "mean of all atoms": 0.04}, "moments_muB": {"cell": 0.0, "C30": 0.57, "Si50": -0.55}, "gap_eV": {"r²SCAN+rVV10": 1.09, "HSE06-D3(BJ)": 1.58}, "band_edges_from_the_vacuum_eV": {"r²SCAN+rVV10": {"highest_filled": -5.36, "lowest_empty": -4.27}, "HSE06-D3(BJ)": {"highest_filled": -5.56, "lowest_empty": -3.98}}, "dipole_e_Å": -2.43}, {"state": "the arriving gas", "is": "a molecule of SiCl₂", "bonded_neighbours_Å": {"Si223": "Cl224 2.08, Cl225 2.08"}, "loewdin_charges_e": {"Si223": 0.6, "mean of all atoms": 0.06}, "homo_lumo_gap_eV": {"r²SCAN+rVV10": 3.3, "HSE06-D3(BJ)": 4.12}}, {"state": "the path's start", "is": "no minimum, but the point from which DFT's free relaxation began, as the potential's search placed it", "energy_eV": -0.25, "lengths_Å": {"Si223–C30": 4.18, "Si223–Si50": 5.17}}, {"state": "the path's end", "is": "a minimum", "energy_eV": -3.94, "lengths_Å": {"Si223–C30": 1.93, "Si223–Si50": 2.58}, "stiff_vibrations_per_cm": [2191, 2199], "bonded_neighbours_Å": {"C30": "Si14 1.90, Si46 1.91, Si15 1.92, Si223 1.93", "Si50": "C86 1.88, C82 1.89, C85 1.93, Si223 2.58", "Si223": "C30 1.93, Cl224 2.09, Cl225 2.10, Si50 2.58"}, "loewdin_charges_e": {"C30": -0.98, "Si50": 0.83, "Si223": 0.83, "mean of all atoms": 0.04}, "gap_eV": {"r²SCAN+rVV10": 3.1, "HSE06-D3(BJ)": 3.74}, "dipole_e_Å": -2.62}]}, "structures": {"about": "Positions in Å of the reacting groups and the atoms that hold them, with the vacuum along +z. The slab is periodic in its plane, so two bonded atoms may be printed a cell apart. The minima and saddles are r²SCAN+rVV10's.", "the path's start": "Si14 3.06 8.79 12.76; Si15 6.15 8.79 12.76; C30 4.60 9.53 12.07; Si46 4.61 9.76 10.24; Si50 3.08 12.41 10.19; C82 3.07 10.63 9.60; C85 1.54 13.32 9.61; C86 4.62 13.32 9.60; Si223 4.35 12.28 15.20; Cl224 4.45 14.09 16.23; Cl225 2.36 11.74 15.52", "the path's end": "Si14 3.01 8.78 12.74; Si15 6.07 8.89 12.77; C30 4.50 9.80 12.15; Si46 4.59 9.75 10.24; Si50 3.17 12.38 10.29; C82 3.06 10.63 9.60; C85 1.58 13.30 9.66; C86 4.64 13.32 9.59; Si223 4.00 11.61 12.60; Cl224 5.47 12.47 13.81; Cl225 2.49 11.85 14.04"}, "run_times": ["relaxations with the learned potential PET-MAD and D3(BJ) (222 atoms): 46 s on 8 vCPUs (AMD EPYC).", "r²SCAN+rVV10 relaxation in our DFT code, with the learned potential PET-MAD choosing the steps, 4 runs (222 to 225 atoms): 60 to 626 s each on 16 vCPUs (AMD EPYC).", "r²SCAN+rVV10 single point in our DFT code, with a search for lower electronic states, 6 runs (222 to 225 atoms): 210 to 422 s each on 16 vCPUs (AMD EPYC, Intel Xeon).", "search for the step's paths with the learned potential PET-MAD and D3(BJ) (225 atoms): 4,383 s on 16 vCPUs (AMD EPYC).", "r²SCAN+rVV10 relaxation of a molecule in our DFT code, with the learned potential PET-MAD choosing the steps (3 atoms): 15 s on 8 vCPUs (AMD EPYC).", "r²SCAN+rVV10 single point of a molecule in our DFT code, with a search for lower electronic states, 2 runs (3 atoms): 24 to 34 s each on 8 vCPUs (AMD EPYC).", "r²SCAN+rVV10 search for saddles and their ends in our DFT code, with the learned potential PET-MAD choosing the steps (225 atoms): 1,129 s on 16 vCPUs (AMD EPYC).", "rev-vdW-DF2 single point of a molecule in our DFT code, with a search for lower electronic states (3 atoms): 11 s on 8 vCPUs (AMD EPYC).", "RPBE single point of a molecule in our DFT code, with a search for lower electronic states (3 atoms): 6 s on 8 vCPUs (AMD EPYC).", "HSE06-D3(BJ) single point of a molecule in our DFT code, with a search for lower electronic states (3 atoms): 16 s on 8 vCPUs (AMD EPYC).", "rev-vdW-DF2 single point in our DFT code, with a search for lower electronic states, 2 runs (222 to 225 atoms): 123 to 191 s each on 16 vCPUs (AMD EPYC).", "RPBE single point in our DFT code, with a search for lower electronic states, 2 runs (222 to 225 atoms): 97 to 183 s each on 16 vCPUs (AMD EPYC).", "HSE06-D3(BJ) single point in our DFT code, with a search for lower electronic states, 2 runs (222 to 225 atoms): 23 to 29 s each on one H200.", "r²SCAN+rVV10 single point in our DFT code, with a search for lower electronic states (222 atoms): 513 s on 60 vCPUs (Intel Xeon).", "r²SCAN+rVV10 single point in our DFT code, with a search for lower electronic states (225 atoms): 527 s on 32 vCPUs (AMD EPYC).", "r²SCAN+rVV10 force constants by finite differences in our DFT code, 2 runs (222 to 225 atoms): 1,561 to 3,196 s each on 16 vCPUs (AMD EPYC).", "r²SCAN+rVV10 force constants by finite differences in our DFT code (3 atoms): 42 s on 8 vCPUs (AMD EPYC)."]}